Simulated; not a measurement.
{"material": "amorphous Y₂O₃", "defect": "Zn in place of Y", "method": "These results are calculated by density functional theory, in the hybrid HSE06 unless a key names another functional. The film is modelled by 6 periodic cells, with no surface, which were chosen from 12 for a low energy and a wide gap. First the learned potential PET-MAD-S 1.6 quenched them from the melt at about 600 K/ps, with springs to keep hot anions from pairing. r²SCAN then aged each by keeping whichever of over 100 local disturbances lowered it, and r²SCAN+rVV10 relaxed it to zero stress. Plain r²SCAN then relaxed its atoms once more. Each site is a random Y atom of a cell. The film only relaxes about the defect, and isn't melted or annealed with it, so an impurity that was there during growth may be bonded otherwise. Our plane-wave PAW DFT code relaxed each charge at fixed volume and spin, first in r²SCAN (500 eV) from distorted starts and from the neighbouring charges' structures, and then in HSE06 (450 eV) from the best of those, at the k-point (¼, ¼, ¼), with Γ too for the band edges. Spin–orbit coupling and zero-point motion are left out. Charged cells have Kumagai and Oba's correction, and vertical levels that of Gake et al., both in our own code, with the film's dielectric constants from perturbation theory in r²SCAN, at Γ in one to three of its cells.", "known_error": "In our tests, mostly on vacancies, H and main-group guests in oxides and nitrides, a site's thermodynamic level in HSE06 moved by 0.05 eV in VASP at the same structures (root mean square), by 0.2 in a cell four times as large, and by 0.2 with 60% more starts, which moved a mean of six sites by 0.1. Most hardly moved, and a few by 1 eV or more. Those starts moved HSE06's vertical levels by 0.4 eV, and formation energies in both HSE06 and r²SCAN by 0.2, apart from two sites in Si₃N₄. Where we compared them, HSE06's gaps of such cells lay from about 1.5 eV under measured ones (SiO₂ and AlN) to about 1 over (Nb₂O₅), so whether a level near an edge is in a real film's gap isn't settled.", "check_against_measurements": "In HSE06, eleven vertical levels in amorphous oxides were 0.9 eV from measured absorption, photoemission and detrapping energies (root mean square), which misses our bar of 0.6, though an absorption also has the attraction that these leave out. The error in a change was 1.2 eV, against 2.1 for predicting none. HSE06's thermodynamic levels in two silicate glasses failed against redox potentials in melts: under 80% of pairs were in order, and changes were worse than predicting none. A melt compensates each charge and these cells don't, and the errors follow the defect's charge, by about 1 eV for each unit.", "definitions": "A level is the Fermi level at which two relaxed charges are equal in energy, whatever barrier lies between them. A vertical level keeps the atoms of its first charge, and has no attraction between electron and hole. Each method's edges are its own highest filled and lowest empty levels of the same cell with nothing added. They can be tail states, and they and the film's own traps can lie on the miscoordinated atoms that a fast quench leaves. U is the level at which a charge gains an electron less that at which it loses one. It is given only at sites where every carrier is on or beside the defect, and the spin on the Zn changes in both steps with no bond between anions made or broken, so its mean needn't be the difference of the mean levels. A carrier counts as spread if under about half of it lies in a sphere of 15 atoms' volume. So small a cell can't hold a shallow, hydrogen-like state. A state with no unpaired electron is spin-restricted. Each method has its own state of each charge, which is the lowest that it found, except that one with a spread carrier has to be 0.7 eV lower to count, and one with a carrier trapped elsewhere 0.5 eV. Charges that weren't tried can be lower, as the film itself can trap further carriers. A bond is any contact within 0.45 Å of the covalent radii's sum that no third atom bridges at over 80°. Formation energies have the Fermi level at the method's own valence edge, and exchange atoms with hcp Zn and hcp Y. They leave out what the glass itself gained, where undoing the defect shows a gain. If the Zn held all the change, its formal valence would be the charge plus 3. An atom's spin or share is that in its Voronoi cell.", "charges_tried": ["0", "−1"], "site": "2 of 6", "place_angstrom": [10.51, 11.75, 7.42], "bonds_of_the_Y_that_was_there_in_r2scan": "O at 2.18, O at 2.21, O at 2.22, O at 2.24, O at 2.29, O at 2.35 Å", "the_host_cells_atoms_by_number_of_bonds_in_r2scan": {"O": {"3": 4, "4": 47, "5": 11, "6": 1}, "Y": {"5": 3, "6": 27, "7": 12}}, "structure_before_relaxing_made_from_the_r2scan_host": {"lattice_angstrom": [[11.455, 0.092, 0.089], [0.092, 11.572, -0.126], [0.09, -0.124, 11.455]], "positions_angstrom": {"O1": [4.15, 7.59, 1.45], "O2": [3.32, 0.15, 6.39], "O3": [8.5, 4.75, 6.51], "O4": [3.83, 10.41, 1.2], "O5": [8.92, -0.12, 9.25], "O6": [6.04, 8.79, 7.03], "O7": [9.26, 0.54, 0.74], "O8": [3.21, 8.21, 4.24], "O9": [7.37, 13.41, 3.68], "O10": [1.26, 9.61, 11.35], "O11": [6.5, 11.57, 6.21], "O12": [5.16, 11.05, 3.72], "O13": [8.3, 5.73, 9.24], "O14": [3.01, 2.7, 5.67], "O15": [9.29, 10.28, 6.3], "O16": [1.17, 6.9, 1.52], "O17": [6.45, 7.54, 3.89], "O18": [9.6, 9.3, 11.13], "O19": [0.4, 8.62, 5.49], "O20": [8.01, 2.88, 9.54], "O21": [9.29, 7.41, 6.0], "O22": [3.98, 9.68, 9.86], "O23": [5.86, 2.96, 6.08], "O24": [5.26, 3.22, 8.71], "O25": [3.63, 4.9, 2.21], "O26": [6.92, 2.19, 1.05], "O27": [11.32, 3.53, 6.54], "O28": [2.97, 9.13, 7.36], "O29": [8.6, 8.38, 8.49], "O30": [8.04, 9.95, 3.77], "O31": [5.69, 5.8, 7.68], "O32": [11.65, 6.33, 7.05], "O33": [6.07, 7.44, 9.97], "O34": [3.59, 5.32, 4.93], "O35": [9.76, 6.69, 3.42], "O36": [2.46, 3.6, 8.33], "O37": [0.7, 0.8, 0.2], "O38": [7.3, 8.3, 1.05], "O39": [4.67, 4.47, 11.12], "O40": [4.44, 2.32, 3.11], "O41": [-0.59, 4.27, 9.55], "O42": [10.25, 3.59, 0.99], "O43": [6.17, 0.18, 9.04], "O44": [7.22, 5.12, 11.94], "O45": [0.8, 5.19, 4.1], "O46": [1.7, 10.59, 3.31], "O47": [2.89, 6.92, 9.91], "O48": [2.9, 0.8, 9.14], "O49": [0.15, 7.43, 9.55], "O50": [6.61, 10.89, 0.46], "O51": [6.46, 4.93, 3.2], "O52": [9.55, 3.8, 3.85], "O53": [9.9, 0.8, 3.59], "O54": [0.5, 0.48, 5.97], "O55": [8.9, 1.73, 6.65], "O56": [0.16, 10.06, 8.44], "O57": [1.88, 4.11, 11.0], "O58": [9.65, 6.49, 0.62], "O59": [10.59, 9.57, 2.28], "O60": [4.03, 1.57, 0.29], "O61": [0.95, 2.18, 3.07], "O62": [2.92, 6.2, 7.37], "O63": [-0.2, 1.56, 8.88], "Y64": [9.75, 3.48, 7.99], "Y65": [6.03, 9.42, 4.78], "Y66": [4.6, 6.49, 3.45], "Y67": [7.4, 3.78, 4.8], "Y68": [0.33, 2.67, 10.79], "Y69": [7.76, 6.56, 2.3], "Y70": [6.23, 4.97, 9.73], "Y71": [1.9, -1.37, 5.56], "Y72": [1.86, 8.81, 9.34], "Y73": [5.47, 3.79, 1.54], "Y74": [1.27, 5.49, 8.82], "Y75": [7.63, 10.21, 7.83], "Y76": [5.14, 0.53, 1.92], "Y77": [10.67, 8.26, 7.6], "Y78": [8.28, 7.58, 10.51], "Y79": [7.5, 0.82, 10.76], "Y80": [4.35, 10.89, 8.0], "Y81": [6.79, 1.95, 7.79], "Y82": [4.1, 4.32, 6.89], "Y83": [-0.35, 5.28, 2.22], "Y84": [9.95, 8.81, 4.38], "Y85": [8.99, 4.65, -0.48], "Y86": [1.83, 1.78, 7.3], "Y87": [1.93, 6.74, 5.53], "Y88": [11.24, 8.05, 11.92], "Y89": [11.06, 2.31, 4.8], "Y90": [4.47, 7.55, 8.27], "Y91": [2.95, 5.94, 0.39], "Y92": [11.67, 0.2, 2.39], "Y93": [2.51, 8.91, 2.22], "Y94": [10.78, 11.05, 10.46], "Y95": [3.64, 2.83, 10.08], "Y96": [8.29, 11.86, 4.87], "Y97": [7.64, 6.74, 7.28], "Y98": [2.63, 3.6, 3.69], "Y99": [5.28, 8.99, 0.15], "Y100": [8.83, 2.24, 2.2], "Y101": [10.34, 5.51, 5.44], "Y102": [4.73, 1.3, 5.06], "Y103": [2.81, -0.21, 11.18], "Y104": [8.48, 10.14, 1.53], "Zn105": [10.51, 11.75, 7.42]}}, "gap_in_hse06_ev": 5.22, "gap_in_r2scan_ev": 4.22, "levels": [{"charges": "0/−1", "above_valence_edge_in_hse06_ev": 0.63, "below_conduction_edge_in_hse06_ev": 4.59, "above_valence_edge_in_r2scan_ev": 0.08, "notes_on_hse06": ["Here the spin changes on the atoms beside the Zn, and hardly on the Zn itself."]}], "vertical_levels": [{"from_charge": "0", "to_charge": "−1", "above_valence_edge_in_hse06_ev": 2.35, "below_conduction_edge_in_hse06_ev": 2.87}], "states_in_hse06": [{"charge": "0", "unpaired_electrons": 1, "carriers": "on or beside the defect", "lowest_of_the_charges_tried_at_fermi_levels": "below 0.63 eV", "formation_energy_in_r2scan_ev": 6.76, "bonds_of_the_added_Zn": "O at 1.96, O at 2.00, O at 2.01, O at 2.20 Å", "atoms_with_most_spin": [{"atom": "O63", "spin": 0.55, "from_the_added_atom_angstrom": 2.2, "bonds": "Zn at 2.20, Y at 2.41, Y at 2.47, Y at 2.52 Å"}, {"atom": "O5", "spin": 0.44, "from_the_added_atom_angstrom": 2.4, "bonds": "Y at 2.25, Y at 2.34, Y at 2.34 Å"}], "other_minima": [{"uncorrected_energy_over_this_in_hse06_ev": -0.3, "unpaired_electrons": 1, "carriers": "some trapped elsewhere in the film"}, {"uncorrected_energy_over_this_in_hse06_ev": 0.13, "unpaired_electrons": 1, "carriers": "some trapped elsewhere in the film"}], "unpaired_electrons_tried_in_either_method": [1], "starts": {"HSE06": 4, "r²SCAN": 11}, "largest_force_ev_per_angstrom": 0.018, "relaxed_positions_of_atoms_that_moved_over_0.15_angstrom": {"O5": [9.01, 0.1, 9.17], "O15": [9.42, 10.39, 6.32], "O55": [8.65, 1.99, 6.49], "O63": [-0.57, 1.35, 8.96], "Y64": [9.71, 3.32, 7.96], "Zn105": [10.74, 11.48, 7.36]}}, {"charge": "−1", "unpaired_electrons": 0, "lowest_of_the_charges_tried_at_fermi_levels": "above 0.63 eV", "formation_energy_in_r2scan_ev": 6.85, "correction_included_in_hse06_ev": 0.2, "bonds_of_the_added_Zn": "O at 1.97, O at 2.02, O at 2.02, O at 2.19 Å", "unpaired_electrons_tried_in_either_method": [0], "starts": {"HSE06": 2, "r²SCAN": 8}, "largest_force_ev_per_angstrom": 0.029, "relaxed_positions_of_atoms_that_moved_over_0.15_angstrom": {"O15": [9.45, 10.4, 6.36], "O55": [8.68, 1.96, 6.5], "Y64": [9.84, 3.17, 8.0], "Y94": [10.7, 11.16, 10.31], "Zn105": [10.77, 11.53, 7.38]}}]}